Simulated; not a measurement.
{"formula": "Pb3Te2I2", "space_group": "C2/m", "property": "band gap", "method": {"name": "HSE06, without phonons or spin–orbit coupling, but for the values that name the coupling", "program": "dft", "known_error": "In our tests on ten halides of Tl or Pb, HSE06 without spin–orbit coupling missed the measured gap by 0.3 eV on average, either way."}, "notes": ["HSE06's band edges were sought on its k-mesh, at points where the ground state's bands lie at or near their edges, and where its own levels pointed to a narrower gap. So a place that symmetry doesn't fix is usually taken from those bands, and is only rough.", "The change that spin–orbit coupling makes to the gap is from HSE06 made self-consistent with it.", "In our tests on five halides of Tl or Pb, HSE06's gap with the coupling was 0.4 to 1.0 eV narrower than the measured one.", "Coordinates of k are in the reciprocal axes of the conventional cell."], "values": {"band_gap_eV": 1.65, "gap_type": "indirect", "valence_top_at": "zone-boundary point k = (1, 0, −0.5)", "conduction_bottom_at": "near k = (0.9, 0, 0.15)", "least_direct_gap_eV": 1.69, "least_direct_gap_at": "near k = (0.88, 0, 0.17)", "band_gap_with_spin_orbit_eV": 0.77, "least_direct_gap_with_spin_orbit_eV": 0.83}, "structure": {"cell": {"a": 15.104, "b": 4.577, "c": 7.922, "beta": 98.75}, "sites": [["Pb", "2a", 0, 0, 0], ["Pb", "4i", 0.2554, 0, 0.7725], ["Te", "4i", 0.374, 0, 0.1263], ["I", "4i", 0.1162, 0, 0.3774]], "relaxed_in": "r²SCAN+rVV10", "starting_structure": "a calculated one from the Alexandria database"}, "ground_state": {"method": "r²SCAN+rVV10", "program": "dft", "energy_above_hull_meV_per_atom": 27, "band_gap_eV": 1.45, "band_gap_with_spin_orbit_eV": 0.6, "magnetic_order": "none"}, "notes_on_the_results": {"notes": ["At their nearest, the two edges' k-points lie 0.29 Å⁻¹ apart."]}, "run_times": {"this_property": ["HSE06 single point with band energies, 2 runs (7 atoms): 11 s (16 k-points, bands at 3 k-points) and 45 s (72 k-points, bands at 5 k-points) on 16 vCPUs (Intel Xeon).", "HSE06+SOC single point with band energies (7 atoms, 16 k-points, bands at 3 k-points): 43 s on 16 vCPUs (AMD EPYC).", "Together these used 26 vCPU-minutes."]}}